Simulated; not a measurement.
{"formula": "LiAlO2", "space_group": "P4_12_12", "property": "sound speeds, the Debye temperature, and rough estimates of the thermal conductivity", "method": {"name": "Christoffel's equation for sound, starting from the crystal as relaxed in r²SCAN+rVV10", "program": "dft", "run_in": "r²SCAN+rVV10", "by_quantity": ["Debye temperature, longitudinal speed of sound, transverse speed of sound: r²SCAN+rVV10, from the elastic constants"], "in_general": "The elastic constants, from strained cells in the ground state's own method, give the speeds and the Debye temperature. Cahill's model gives the conductivity of a glass, and Slack's formula a rough one for the crystal, with no scattering calculated and the anharmonicity guessed from Poisson's ratio. In our test on 51 measured crystals, with r²SCAN's elastic constants, Slack's was typically off by a factor of 2.6, either way. The ground state's own program gives the stresses. Our own scripts fit the elastic constants to them, and apply the published formulas."}, "values": {"longitudinal_sound_speed_of_a_polycrystal_in_km/s": 8.1, "shear_sound_speed_of_a_polycrystal_in_km/s": 4.49, "Debye_mean_of_the_sound_speeds_in_km/s": 4.97, "highest_sound_speed_in_any_direction_in_km/s": 8.53, "lowest_sound_speed_in_any_direction_in_km/s": 3.54, "acoustic_impedance_of_a_polycrystal_in_MRayl": 21.5, "Debye_temperature_from_the_elastic_constants_in_K": 681, "least_lattice_thermal_conductivity_at_300_K_by_Cahill's_model_in_W/(m_K)": 1.48, "lattice_thermal_conductivity_at_300_K_by_Slack's_formula_in_W/(m_K)": 6.9}, "structure": {"cell": {"a": 5.144, "c": 6.232}, "sites": [["Li", "4a", 0.1865, 0.1865, 0], ["Al", "4a", 0.8249, 0.8249, 0], ["O", "8b", 0.1658, 0.7925, 0.9792]], "relaxed_in": "r²SCAN+rVV10", "starting_structure": "a measured one from the Crystallography Open Database"}, "notes_on_the_results": {"notes": ["Sound, from the elastic constants by the DFT code's r²SCAN+rVV10: in a polycrystal 8.10 km/s lengthwise and 4.49 in shear, from a bulk modulus of 103 GPa, a shear modulus of 53.5 GPa and a density of 2.65 g/cm³. Its acoustic impedance is 21.5 MRayl.", "The three waves' speeds in km/s are 7.37, 5.03 and 4.93 along a; 8.34, 4.93 and 4.93 along c. Over all directions they range from 3.54 to 8.53.", "Debye temperature: 681 K, from a mean speed of 4.97 km/s, which is over the single crystal's directions and weights the slowest waves most.", "Cahill's model gives 1.48 W/(m K) at 300 K for the conductivity that its lattice would have as a glass, which is roughly the least that it could have.", "Slack's formula gives 6.9 W/(m K) at 300 K, for 16 atoms in the primitive cell and a Grüneisen parameter of 1.65, which is only guessed from Poisson's ratio, 0.28. No scattering of phonons was calculated."]}, "run_times": {"this_calculation": ["r²SCAN+rVV10 relaxation in a fixed cell for the elastic constants, 5 runs (16 atoms, 108 k-points): from 5 s (1 step) to 17 s (5 steps) on 16 vCPUs, summing to 57 s."]}}